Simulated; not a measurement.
{"formula": "B4C", "space_group": "Cm", "property": "surface energy and band edges", "of": {"face": "(2 0 -1)", "terminations": ["C, with 3 B at 0.32 Å beneath it as cut", "B2C, with B at 0.70 Å beneath it as cut"]}, "method": {"name": "r²SCAN on a slab", "program": "dft"}, "notes": ["The cut breaks 22.2 B–B (1.79 to 1.80 Å) and 14.8 B–C (1.43 to 1.76 Å) bonds per nm², for the two new faces together.", "The slab's two sides differ, so its energy and stress are their means, and any pair of numbers is in the order of the terminations.", "The slab is bare and stoichiometric. A learned potential (PET-OMat) chose its cut.", "The remaining notes are on the crystal's structure and ground state.", "The gap in r²SCAN is typically 20 to 30% too narrow, by our tests."], "caution": "Some of these results are doubtful; see the notes after them.", "structure": {"cell": {"a": 8.753, "b": 5.594, "c": 5.045, "beta": 118.8}, "sites": [["B", "2a", 0, 0, 0], ["B", "2a", 0.1852, 0, 0.6568], ["B", "2a", 0.3834, 0, 0.6312], ["B", "2a", 0.6939, 0, 0.8083], ["B", "4b", 0.0249, 0.1625, 0.324], ["B", "4b", 0.1327, 0.2568, 0.1185], ["B", "4b", 0.2509, 0.2543, 0.5141], ["B", "4b", 0.3566, 0.161, 0.304], ["C", "2a", 0.1965, 0, 0.9944], ["C", "2a", 0.5729, 0, 0.9232], ["C", "2a", 0.8177, 0, 0.701]], "relaxed_in": "r²SCAN", "starting_structure": "a calculated one from the Alexandria database", "slab": {"atoms": 75, "thickness_A": 20.0, "surface_cell": {"a": 5.58, "b": 5.58, "gamma": 119.9}}}, "values": {"mean_surface_energy_J_per_m2": null, "ionisation_energy_eV": null, "electron_affinity_eV": null}, "ground_state": {"method": "r²SCAN", "program": "dft", "energy_above_hull_meV_per_atom": 0, "magnetic_order": "none"}, "notes_on_the_results": {"notes": ["As cut, the slab has an electric field inside, from a polar cut or from charge that passes between its sides, and it wasn't relaxed. Another termination of this face needn't have one. Such a field tilts a slab's levels, and makes its energy depend on its thickness. So its figures are unreliable, and none is given as a value."], "on_the_method": {"known_error": "None applies, since it gives no value."}}, "run_times": {"this_property": ["The learned potential PET-OMat, first guess at the structure, which DFT may not use (15 atoms): 10 s on 4 vCPUs (Intel Xeon).", "The learned potential PET-OMat, screening and relaxations of candidate slabs, 5 runs (at most 128 atoms): from 3.1 min (1 face) to 14 min (12 faces) on 16 vCPUs (AMD EPYC), summing to 30 min.", "r²SCAN single point, 27 runs: from 3 s (30 atoms, 56 k-points) to 17 min (150 atoms, 60 k-points, cell with vacuum) on 16 vCPUs, summing to 59 min.", "r²SCAN single point, 6 runs: from 5 s (15 atoms, 96 k-points) to 25 s (45 atoms, 16 k-points, cell with vacuum) on 4 vCPUs (AMD EPYC), summing to 61 s.", "r²SCAN relaxation in a fixed cell, 3 runs (cell with vacuum): from 1.8 min (45 atoms, 49 k-points, 5 steps) to 2.5 min (75 atoms, 49 k-points, 4 steps) on 16 vCPUs (AMD EPYC), summing to 6.1 min.", "HSE06 single point with band energies (15 atoms, 60 k-points, bands at 4 k-points): 17 s on 16 vCPUs (AMD EPYC).", "r²SCAN single point with band energies, 2 runs (15 atoms, 60 k-points, bands at 1 k-point): 5 s each on 4 vCPUs (AMD EPYC).", "HSE06 single point (45 atoms, 16 k-points, cell with vacuum): 4.4 min on 16 vCPUs (AMD EPYC).", "Together these used 27 vCPU-hours.", "These runs were for 8 cuts of its faces together."]}}